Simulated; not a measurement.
{"material": "amorphous Co₇₀B₁₆W₁₄", "nominal_atomic_percent": {"B": 16.0, "Co": 70.0, "W": 14.0}, "how_its_cells_were_made": "The learned potential PET-OMat-S 1.0 cooled 4 melts of about 100 atoms (starting temperature 3500 to 4100 K) at 97 to 110 K/ps, with its pressure corrected to DFT's, to 45% of their starting temperature, and then to 300 K in a few ps. VASP, in r²SCAN at one k-point, with collinear spin from a ferromagnetic start, then relaxed each glass's atoms and volume at 0 K. So fast a quench leaves more disorder than a real glass has, and the composition may really crystallise or unmix.", "cell": "Number 4 of 4. One cell's values scatter about the glass's.", "atoms_in_the_cell": {"B": 16, "Co": 70, "W": 14}, "structure": {"method": "A learned potential's quench, relaxed in r²SCAN by VASP.", "cubic_cell_side_angstrom": 10.206, "positions_angstrom": {"B": [[8.53, 7.36, 3.12], [6.61, 9.28, 8.95], [1.24, 3.6, 7.23], [6.71, 0.06, 1.7], [8.13, 5.32, 5.82], [0.68, 9.06, 1.31], [5.12, 7.23, 4.64], [5.23, 4.25, 6.32], [0.57, 3.31, 3.19], [8.26, 6.9, 1.41], [3.74, 8.9, 0.92], [7.27, 3.92, 1.43], [2.67, 6.45, 9.6], [9.61, 5.81, 8.8], [1.91, 6.53, 6.49], [9.62, 8.68, 7.57]], "Co": [[4.52, 0.38, 1.58], [3.85, 5.9, 6.01], [5.95, 6.73, 2.65], [5.3, 4.29, 2.26], [4.31, 9.32, 9.1], [4.38, 2.32, 3.14], [7.22, 8.53, 6.87], [0.22, 10.13, 3.05], [1.68, 1.63, 7.16], [0.65, 8.01, 5.98], [5.61, 2.73, 7.66], [5.75, 9.31, 5.11], [3.59, 10.02, 6.53], [9.92, 1.72, 4.46], [8.9, 5.09, 0.46], [5.82, 0.91, 9.64], [2.13, 5.23, 8.03], [5.1, 1.74, 5.56], [9.2, 4.04, 4.59], [4.32, 7.18, 0.13], [3.44, 4.79, 0.43], [3.83, 3.92, 4.64], [6.19, 8.63, 0.69], [9.94, 0.95, 1.12], [6.91, 8.82, 3.1], [8.26, 0.76, 2.95], [7.96, 0.29, 0.1], [7.83, 5.34, 2.79], [4.9, 7.96, 6.69], [1.13, 5.36, 10.2], [0.07, 7.25, 0.69], [3.38, 3.43, 6.91], [8.79, 8.86, 1.68], [1.34, 3.55, 5.09], [0.68, 7.25, 8.36], [1.46, 10.07, 5.0], [5.97, 7.35, 8.66], [9.58, 2.76, 6.62], [10.18, 1.47, 8.92], [3.05, 7.55, 7.89], [10.01, 0.29, 6.6], [0.57, 7.87, 3.27], [1.68, 9.59, 7.93], [10.13, 9.39, 9.59], [1.66, 5.92, 4.54], [7.15, 3.63, 6.09], [3.81, 0.14, 4.06], [3.74, 1.39, 8.39], [2.81, 1.81, 5.2], [2.37, 9.39, 2.32], [2.29, 3.1, 9.08], [2.09, 8.37, 10.09], [6.54, 2.03, 1.55], [3.65, 2.49, 0.9], [0.18, 5.26, 6.59], [8.75, 6.88, 6.98], [4.49, 8.38, 2.77], [2.47, 4.24, 2.66], [7.22, 7.13, 4.77], [8.93, 3.07, 2.33], [9.46, 6.4, 4.66], [5.8, 0.24, 7.37], [8.45, 2.74, 0.08], [5.99, 0.73, 3.53], [3.95, 5.96, 3.5], [10.07, 3.85, 8.74], [7.83, 2.22, 8.15], [8.26, 10.14, 8.05], [5.93, 5.15, 4.54], [6.33, 6.01, 6.66]], "W": [[8.31, 7.66, 9.42], [6.96, 2.98, 3.81], [1.99, 1.61, 2.84], [0.14, 5.4, 2.52], [2.93, 8.04, 4.76], [2.12, 0.64, 0.11], [6.42, 5.84, 0.42], [7.65, 1.09, 5.75], [4.61, 5.27, 8.41], [7.6, 4.85, 8.35], [5.66, 3.41, 9.95], [2.44, 6.83, 1.88], [8.89, 9.11, 4.74], [0.88, 3.09, 0.86]]}}, "density": {"method": "The volume that VASP's r²SCAN gave after the learned potential's quench.", "known_error": "Against 31 measured amorphous metals it was 3% high on average, and its root-mean-square error in a change was 9%.", "g_per_cm3": 10.7}}